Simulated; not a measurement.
{"material": "Cmc2₁ WP₂(010) on P4/nmm ZrS(001)", "family": "joints between two conductors", "design": {"substrate": "ZrS", "film": "WP2", "fit": 1}, "method": "One abrupt interface between two stoichiometric slabs in vacuum, at 0 K, with the film strained to the substrate. Indices are on the axes of each space group's standard setting. Each crystal was relaxed beforehand in r²SCAN+rVV10 in VASP. The learned potential PET-MAD ranked its faces and endings, and with D3 chose the arrangement, and but for magnetic metals and some other magnets set the film's thinning and inner displacements and each slab's far face, which DFT holds as they are. r²SCAN+rVV10 in our DFT code (PAW, 480 eV, dipole correction) relaxed up to 6 Å on each side of the interface, and the same atoms of each slab alone, for up to three pairs of endings. The values are those of the pair with the highest work of separation less the cost of its two cuts, which is the potential's less what the bare slabs gain in DFT.", "check_against_measurements": {"summary": "The works were compared with published values for 30 pairs. The 6 pairs of solid elements, whose values rest on estimated surface energies, were 0.27 J/m² off (root mean square), but the 24 of a metal on a carbide, nitride or boride, mostly measured as liquid drops and then raised by 28% (the median by which the solid metals' calculated surface energies exceed their liquids' measured surface tensions), were 1.3 J/m² too high on average, and their differences hardly beat predicting none (1.15 against 1.26 J/m²). The work functions of 41 faces, nearly all of elements, were 0.31 eV off, and 0.11 eV too low on average. Works between other compounds, and the distance, are unchecked. About a fifth of the library was added after this comparison: most of its magnets, ordered alloys and semimetals, every crystal of over 24 atoms, and those with Pr, Nd or a noble gas.", "properties": {"work of separation": {"bar": "missed, with an error in a change of 1.18 J/m², against a bar of 0.45 and 1.44 for predicting no change", "least_change_taken_as_resolved": "1.45 J/m²"}, "contact potential": {"bar": "missed, with an error in a change of 0.41 eV, against a bar of 0.30 and 0.82 for predicting no change", "least_change_taken_as_resolved": "0.45 eV"}}}, "warnings": ["Nothing tests how far the two crystals would react in time, or whether this interface could be grown. Other faces, endings or oxygen contents can give very different values."], "caution": "Some of these results are doubtful; see the notes after them.", "substrate": {"formula": "ZrS", "space_group": "P4/nmm", "lattice_lengths_A": [3.592, 3.592, 5.526], "face": "(001)", "cells_in_the_ending": 1, "outer_planes_before_relaxing": "S, Zr at 0.6 Å, Zr at 2.7 Å", "on_the_relaxed_bare_face": "each element's outermost atom lies at a depth of 0.0 Å for S and 0.7 Å for Zr", "bare_work_function_eV": 3.37}, "film": {"formula": "WP2", "space_group": "Cmc2_1", "lattice_lengths_A": [3.172, 11.144, 4.972], "face": "(010)", "cells_in_the_ending": 1, "outer_planes_before_relaxing": "P, WP at 1.3 Å", "on_the_relaxed_bare_face": "each element's outermost atom lies at a depth of 0.0 Å for P and 1.4 Å for W", "note": "The lattice lengths are the unstrained crystal's, and the bare levels the strained film's.", "bare_work_function_eV": 5.09}, "fit": "5 cells of WP₂(010) on 6 of ZrS(001), with [201] along [120], in 77.4 Å² and 162 atoms; the film is strained by +1.3% and −3.1% in the plane and +0.5% along its normal", "values": {"work_of_separation_J_per_m2": 0.98, "shortest_distance_across_A": 2.55, "contact_potential_eV": 1.71}, "standard_errors": {}, "definitions": {"work_of_separation_J_per_m2": "The energy to part the interface into two relaxed slabs, with the film still strained.", "shortest_distance_across_A": "The shortest distance between an atom of the substrate and one of the film.", "contact_potential_eV": "The film's work function less the substrate's, on the bare faces that join."}, "search": ["the learned potential PET-MAD, with D3's dispersion, relaxed 32 placings, and has a work of separation of 1.00 J/m² for this one", "ZrS ends, before relaxing and in one cell of its face, in S, Zr at 0.6 Å, Zr at 2.7 Å", "WP₂ ends, before relaxing and in one cell of its face, in P, WP at 1.3 Å"], "other_endings": [], "bonding": "shortest distance across 2.55 Å (P–Zr, the film's atom first); contacts within 1.17 times their covalent radii and 0.7 Å of both atoms' shortest: P–Zr 7.8 per nm² at 2.55–2.79 Å, W–Zr 1.3 per nm² at 2.96 Å", "structure": {"cell_A": [[3.592, 7.184, 0.0], [-7.184, 7.184, 0.0], [0.0, 0.0, 46.08]], "symbols": "S Zr Zr S S Zr Zr S S Zr Zr S S Zr Zr S S Zr Zr S S Zr Zr S S Zr Zr S S Zr Zr S S Zr Zr S S Zr Zr S S Zr Zr S S Zr Zr S S Zr Zr S S Zr Zr S S Zr Zr S S Zr Zr S S Zr Zr S S Zr Zr S P W P P W P P W P P W P P W P P W P P W P P W P P W P P W P P W P P W P P W P P W P P W P P W P P W P P W P P W P P W P P W P P W P P W P P W P P W P P W P P W P P W P P W P P W P", "substrate_atoms": 72, "positions_from_the_learned_potential_A": [[-1.8, 3.58, 6.62], [-3.6, 5.38, 7.34], [-1.8, 3.58, 9.28], [-3.59, 5.38, 9.99], [-1.8, 3.59, 12.31], [-3.59, 5.39, 12.93], [-1.8, 3.59, 15.0], [-3.59, 5.39, 15.62], [-1.78, 3.61, 17.97], [-3.57, 5.47, 18.35], [-1.74, 3.57, 20.59], [-3.64, 5.25, 20.85], [-1.8, 7.17, 6.62], [-3.6, 8.97, 7.34], [-1.8, 7.17, 9.28], [-3.59, 8.97, 9.99], [-1.8, 7.18, 12.31], [-3.59, 8.98, 12.93], [-1.8, 7.18, 15.0], [-3.59, 8.98, 15.62], [-1.74, 7.21, 18.01], [-3.59, 8.92, 18.45], [-1.79, 7.11, 20.77], [-3.53, 9.02, 20.99], [-1.8, 10.77, 6.62], [-3.6, 12.56, 7.34], [-1.8, 10.77, 9.28], [-3.59, 12.56, 9.99], [-1.8, 10.78, 12.31], [-3.59, 12.57, 12.93], [-1.8, 10.78, 15.0], [-3.59, 12.57, 15.62], [-1.79, 10.78, 17.89], [-3.56, 12.67, 18.35], [-1.96, 11.03, 22.04], [-3.69, 12.57, 20.86], [-5.39, 7.17, 6.62], [-0.01, 1.79, 7.34], [-5.39, 7.17, 9.28], [0.0, 1.79, 9.99], [-5.39, 7.18, 12.31], [-0.0, 1.8, 12.93], [-5.39, 7.18, 15.0], [-0.0, 1.8, 15.62], [-5.37, 7.22, 17.96], [-0.02, 1.76, 18.41], [-5.33, 7.14, 20.57], [0.02, 1.73, 20.93], [1.79, 3.58, 6.62], [-0.01, 5.38, 7.34], [-5.39, 10.77, 9.28], [0.0, 5.38, 9.99], [1.8, 3.59, 12.31], [0.0, 5.39, 12.93], [1.8, 3.59, 15.0], [0.0, 5.39, 15.62], [1.8, 3.62, 17.89], [-0.03, 5.41, 18.62], [-5.39, 10.57, 21.77], [0.08, 5.31, 21.21], [1.79, 7.17, 6.62], [-0.01, 8.97, 7.34], [1.8, 7.17, 9.28], [0.0, 8.97, 9.99], [1.8, 7.18, 12.31], [0.0, 8.98, 12.93], [1.8, 7.18, 15.0], [0.0, 8.98, 15.62], [1.76, 7.17, 18.1], [0.04, 8.97, 18.51], [1.59, 7.38, 20.85], [-0.26, 9.24, 21.0], [-5.7, 7.64, 39.46], [-3.72, 7.26, 38.01], [-4.31, 4.84, 38.06], [-5.4, 7.03, 36.28], [-0.48, 0.78, 36.11], [-4.69, 5.62, 34.84], [-3.63, 14.28, 33.79], [-5.15, 6.52, 32.55], [-2.18, 11.33, 32.3], [-3.25, 13.48, 30.74], [-6.23, 8.67, 30.49], [-2.55, 12.12, 29.25], [-5.77, 7.77, 28.22], [-3.71, 7.25, 26.91], [-4.31, 4.87, 26.76], [-5.43, 7.03, 25.05], [-0.47, 0.79, 25.08], [-4.6, 5.57, 23.68], [-0.67, 4.76, 39.46], [1.31, 4.39, 38.01], [0.72, 1.97, 38.06], [-0.37, 4.16, 36.28], [-2.63, 5.09, 36.11], [0.33, 2.75, 34.84], [-2.19, 4.22, 33.79], [-0.13, 3.65, 32.55], [-0.74, 1.27, 32.3], [-1.82, 3.43, 30.74], [-1.2, 5.8, 30.49], [-1.12, 2.06, 29.25], [-0.76, 4.9, 28.21], [1.33, 4.38, 26.94], [0.72, 2.03, 26.81], [-0.37, 4.18, 25.07], [-2.63, 5.09, 25.01], [0.33, 2.64, 23.73], [-2.82, 9.08, 39.46], [-0.84, 8.7, 38.01], [-1.43, 6.28, 38.06], [-2.52, 8.47, 36.28], [-4.79, 9.4, 36.11], [-1.82, 7.06, 34.84], [-4.35, 8.53, 33.79], [-2.28, 7.96, 32.55], [-2.89, 5.58, 32.3], [-3.97, 7.74, 30.74], [-3.36, 10.11, 30.49], [-3.27, 6.37, 29.25], [-2.89, 9.21, 28.19], [-0.83, 8.68, 26.88], [-1.48, 6.31, 26.78], [-2.52, 8.43, 24.95], [-4.8, 9.39, 25.05], [-1.73, 6.9, 23.56], [2.2, 6.2, 39.46], [-3.0, 13.01, 38.01], [-3.59, 10.59, 38.06], [2.5, 5.6, 36.28], [0.24, 6.53, 36.11], [-3.98, 11.37, 34.84], [0.68, 5.66, 33.79], [-4.44, 12.27, 32.55], [-5.05, 9.89, 32.3], [1.06, 4.86, 30.74], [1.67, 7.24, 30.49], [-5.43, 10.69, 29.25], [2.13, 6.34, 28.22], [-2.99, 12.99, 26.94], [-3.6, 10.62, 26.76], [2.49, 5.65, 25.06], [0.23, 6.54, 25.06], [-3.95, 11.25, 23.76], [0.05, 10.51, 39.46], [-1.56, 2.95, 38.01], [1.44, 7.72, 38.06], [0.35, 9.91, 36.28], [-1.91, 10.84, 36.11], [1.05, 8.5, 34.84], [-1.47, 9.97, 33.79], [0.59, 9.39, 32.55], [-0.02, 7.02, 32.3], [-1.1, 9.17, 30.74], [-4.08, 4.36, 30.49], [-0.4, 7.81, 29.25], [-0.03, 10.64, 28.19], [-1.57, 2.93, 26.91], [1.41, 7.75, 26.8], [0.38, 9.86, 24.91], [-1.89, 10.81, 25.0], [1.23, 8.19, 23.58]], "relaxed_positions_A": [[-1.8, 3.58, 6.62], [-3.6, 5.38, 7.34], [-1.8, 3.58, 9.28], [-3.59, 5.38, 9.99], [-1.8, 3.59, 12.31], [-3.59, 5.39, 12.93], [-1.8, 3.59, 15.0], [-3.59, 5.39, 15.62], [-1.8, 3.59, 17.91], [-3.59, 5.45, 18.39], [-1.73, 3.61, 20.53], [-3.65, 5.27, 20.91], [-1.8, 7.17, 6.62], [-3.6, 8.97, 7.34], [-1.8, 7.17, 9.28], [-3.59, 8.97, 9.99], [-1.8, 7.18, 12.31], [-3.59, 8.98, 12.93], [-1.8, 7.18, 15.0], [-3.59, 8.98, 15.62], [-1.75, 7.2, 17.92], [-3.61, 8.93, 18.44], [-1.8, 7.15, 20.79], [-3.53, 9.07, 20.99], [-1.8, 10.77, 6.62], [-3.6, 12.56, 7.34], [-1.8, 10.77, 9.28], [-3.59, 12.56, 9.99], [-1.8, 10.78, 12.31], [-3.59, 12.57, 12.93], [-1.8, 10.78, 15.0], [-3.59, 12.57, 15.62], [-1.8, 10.78, 17.93], [-3.54, 12.68, 18.36], [-1.94, 10.99, 22.1], [-3.66, 12.58, 20.85], [-5.39, 7.17, 6.62], [-0.01, 1.79, 7.34], [-5.39, 7.17, 9.28], [0.0, 1.79, 9.99], [-5.39, 7.18, 12.31], [0.0, 1.8, 12.93], [-5.39, 7.18, 15.0], [0.0, 1.8, 15.62], [-5.37, 7.23, 17.88], [0.01, 1.78, 18.47], [-5.3, 7.17, 20.5], [0.03, 1.73, 21.01], [1.79, 3.58, 6.62], [-0.01, 5.38, 7.34], [-5.39, 10.77, 9.28], [0.0, 5.38, 9.99], [1.8, 3.59, 12.31], [0.0, 5.39, 12.93], [1.8, 3.59, 15.0], [0.0, 5.39, 15.62], [1.8, 3.63, 17.87], [-0.04, 5.38, 18.57], [-5.4, 10.62, 21.81], [0.07, 5.33, 21.15], [1.79, 7.17, 6.62], [-0.01, 8.97, 7.34], [1.8, 7.17, 9.28], [0.0, 8.97, 9.99], [1.8, 7.18, 12.31], [0.0, 8.98, 12.93], [1.8, 7.18, 15.0], [0.0, 8.98, 15.62], [1.76, 7.18, 18.0], [0.03, 8.99, 18.51], [1.58, 7.39, 20.83], [-0.22, 9.25, 21.03], [-5.7, 7.63, 39.53], [-3.72, 7.26, 38.08], [-4.31, 4.84, 38.12], [-5.4, 7.03, 36.34], [-0.48, 0.77, 36.18], [-4.7, 5.62, 34.91], [-3.63, 14.27, 33.85], [-5.16, 6.51, 32.62], [-2.18, 11.32, 32.37], [-3.26, 13.48, 30.81], [-6.24, 8.67, 30.56], [-2.56, 12.12, 29.32], [-5.78, 7.77, 28.28], [-3.73, 7.21, 26.97], [-4.33, 4.82, 26.82], [-5.44, 6.99, 25.14], [-0.48, 0.79, 25.1], [-4.65, 5.54, 23.76], [-0.67, 4.76, 39.53], [1.31, 4.38, 38.08], [0.72, 1.96, 38.12], [-0.37, 4.15, 36.34], [-2.63, 5.08, 36.18], [0.33, 2.74, 34.91], [-2.19, 4.21, 33.85], [-0.13, 3.64, 32.62], [-0.74, 1.26, 32.37], [-1.82, 3.42, 30.81], [-1.21, 5.79, 30.56], [-1.12, 2.06, 29.32], [-0.76, 4.89, 28.27], [1.33, 4.38, 27.01], [0.75, 2.01, 26.85], [-0.37, 4.19, 25.16], [-2.65, 5.06, 25.05], [0.37, 2.71, 23.81], [-2.83, 9.07, 39.53], [-0.84, 8.69, 38.08], [-1.43, 6.27, 38.12], [-2.53, 8.46, 36.34], [-4.79, 9.39, 36.18], [-1.82, 7.05, 34.91], [-4.35, 8.52, 33.85], [-2.28, 7.95, 32.62], [-2.9, 5.57, 32.37], [-3.97, 7.73, 30.81], [-3.36, 10.1, 30.56], [-3.27, 6.37, 29.32], [-2.89, 9.18, 28.25], [-0.82, 8.64, 26.93], [-1.51, 6.27, 26.83], [-2.49, 8.37, 24.99], [-4.79, 9.36, 25.06], [-1.75, 6.85, 23.56], [2.2, 6.2, 39.53], [-3.0, 13.0, 38.08], [-3.59, 10.58, 38.12], [2.5, 5.59, 36.34], [0.24, 6.52, 36.18], [-3.98, 11.36, 34.91], [0.68, 5.65, 33.85], [-4.44, 12.26, 32.62], [-5.05, 9.88, 32.37], [1.06, 4.86, 30.81], [1.67, 7.23, 30.56], [-5.43, 10.68, 29.32], [2.13, 6.33, 28.3], [-3.0, 12.97, 27.02], [-3.6, 10.58, 26.82], [2.48, 5.62, 25.16], [0.21, 6.57, 25.09], [-3.97, 11.28, 23.81], [0.05, 10.51, 39.53], [-1.56, 2.95, 38.08], [1.44, 7.71, 38.12], [0.35, 9.9, 36.34], [-1.92, 10.83, 36.18], [1.05, 8.49, 34.91], [-1.47, 9.96, 33.85], [0.59, 9.39, 32.62], [-0.02, 7.01, 32.37], [-1.1, 9.17, 30.81], [-4.08, 4.36, 30.56], [-0.4, 7.8, 29.32], [-0.03, 10.62, 28.25], [-1.56, 2.92, 26.97], [1.46, 7.73, 26.85], [0.41, 9.79, 24.93], [-1.89, 10.76, 25.04], [1.28, 8.07, 23.51]], "largest_force_eV_per_A": 0.074}, "notes_on_the_results": {"warnings": ["The joined cell has rearranged, moving an atom of Zr in ZrS by 1.6 Å, and another search could end elsewhere."]}, "run_times": ["structure search with the learned potential PET-MAD and D3 (162 atoms): 229 s on 16 vCPUs (Intel Xeon).", "r²SCAN+rVV10 relaxation of a slab in our DFT code, 3 runs (72 to 162 atoms): 66 to 1,343 s each on 16 vCPUs (AMD EPYC, Intel Xeon).", "r²SCAN+rVV10 single point of a slab in our DFT code, 3 runs (72 to 162 atoms): 48 to 851 s each on 16 vCPUs (AMD EPYC, Intel Xeon)."]}